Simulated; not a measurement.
{"formula": "IrSbS", "space_group": "Pca2_1", "property": "infrared spectrum", "method": {"name": "r²SCAN, from the harmonic vibrations at Γ and the Born charges", "program": "dft", "known_error": "In our tests of r²SCAN on 200 measured infrared and Raman lines of 41 crystals, half of the frequencies were within 1.6% and nine in ten within 7%, soft ones worst, but no intensity was compared with a measurement."}, "notes": ["By symmetry, the optical modes are 9A2, seen in Raman spectra alone; and 8A1 + 8B1 + 8B2, seen in both Raman and infrared spectra.", "Only a few kinds of bond are examined in naming a mode's motion, so it may also stretch others.", "The lines are at their harmonic, transverse frequencies. Stability away from Γ wasn't calculated. Intensities are areas, averaged over directions and for a mole of the formula as it's written. A relative one has the largest as 100, and is null where symmetry forbids the line. Brackets give the direction of the field that is absorbed. Only the main shares of the kinetic energy are given.", "The values leave out spin–orbit coupling.", "The remaining notes are on the crystal's structure and ground state.", "The gap in r²SCAN is typically 20 to 30% too narrow, by our tests."], "caution": "Some of these results are doubtful; see the notes after them.", "values": {"infrared_active_lines": 24, "strongest_line_cm-1": 207, "its_intensity_km_per_mol": 125, "total_intensity_km_per_mol": 509, "highest_polar_longitudinal_frequency_cm-1": 365, "lines": [{"frequency_cm-1": 109, "symmetry": "B2 (∥ b)", "relative_intensity": 4, "raman_active": true, "kinetic_energy": "Ir 61%, Sb 36%"}, {"frequency_cm-1": 110, "symmetry": "A2", "relative_intensity": null, "raman_active": true, "kinetic_energy": "Ir 61%, Sb 34%"}, {"frequency_cm-1": 111, "symmetry": "A1 (∥ c)", "relative_intensity": 8, "raman_active": true, "kinetic_energy": "Ir 59%, Sb 37%"}, {"frequency_cm-1": 113, "symmetry": "B1 (∥ a)", "relative_intensity": 6, "raman_active": true, "kinetic_energy": "Ir 60%, Sb 35%"}, {"frequency_cm-1": 120, "symmetry": "A2", "relative_intensity": null, "raman_active": true, "kinetic_energy": "Ir 72%, Sb 27%"}, {"frequency_cm-1": 124, "symmetry": "A2", "relative_intensity": null, "raman_active": true, "kinetic_energy": "Ir 72%, Sb 26%"}, {"frequency_cm-1": 152, "symmetry": "B1 (∥ a)", "relative_intensity": 5, "raman_active": true, "kinetic_energy": "Ir 95%"}, {"frequency_cm-1": 155, "symmetry": "B2 (∥ b)", "relative_intensity": 4, "raman_active": true, "kinetic_energy": "Ir 97%"}, {"frequency_cm-1": 158, "symmetry": "A1 (∥ c)", "relative_intensity": 0, "raman_active": true, "kinetic_energy": "Ir 88%"}, {"frequency_cm-1": 166, "symmetry": "A1 (∥ c)", "relative_intensity": 22, "raman_active": true, "kinetic_energy": "Sb 64%, Ir 35%"}, {"frequency_cm-1": 170, "symmetry": "A2", "relative_intensity": null, "raman_active": true, "kinetic_energy": "Sb 59%, Ir 39%"}, {"frequency_cm-1": 171, "symmetry": "B2 (∥ b)", "relative_intensity": 24, "raman_active": true, "kinetic_energy": "Sb 72%, Ir 26%"}, {"frequency_cm-1": 178, "symmetry": "B1 (∥ a)", "relative_intensity": 30, "raman_active": true, "kinetic_energy": "Sb 65%, Ir 33%"}, {"frequency_cm-1": 200, "symmetry": "A1 (∥ c)", "relative_intensity": 7, "raman_active": true, "kinetic_energy": "Sb 76%, Ir 22%"}, {"frequency_cm-1": 203, "symmetry": "B1 (∥ a)", "relative_intensity": 75, "raman_active": true, "kinetic_energy": "Sb 72%, Ir 25%"}, {"frequency_cm-1": 207, "symmetry": "A1 (∥ c)", "relative_intensity": 100, "raman_active": true, "kinetic_energy": "Sb 70%, Ir 24%"}, {"frequency_cm-1": 208, "symmetry": "B2 (∥ b)", "relative_intensity": 0, "raman_active": true, "kinetic_energy": "Sb 81%, Ir 19%"}, {"frequency_cm-1": 209, "symmetry": "A2", "relative_intensity": null, "raman_active": true, "kinetic_energy": "Sb 72%, Ir 26%"}, {"frequency_cm-1": 230, "symmetry": "B1 (∥ a)", "relative_intensity": 20, "raman_active": true, "kinetic_energy": "Sb 82%, Ir 17%"}, {"frequency_cm-1": 230, "symmetry": "A2", "relative_intensity": null, "raman_active": true, "kinetic_energy": "Sb 74%, Ir 26%"}, {"frequency_cm-1": 231, "symmetry": "B2 (∥ b)", "relative_intensity": 96, "raman_active": true, "kinetic_energy": "Sb 65%, Ir 34%"}, {"frequency_cm-1": 282, "symmetry": "A1 (∥ c)", "relative_intensity": 0, "raman_active": true, "kinetic_energy": "S 88%", "motion": "stretches Ir–S"}, {"frequency_cm-1": 293, "symmetry": "B2 (∥ b)", "relative_intensity": 0, "raman_active": true, "kinetic_energy": "S 97%", "motion": "stretches Ir–S"}, {"frequency_cm-1": 299, "symmetry": "B1 (∥ a)", "relative_intensity": 0, "raman_active": true, "kinetic_energy": "S 87%", "motion": "stretches Ir–S"}, {"frequency_cm-1": 301, "symmetry": "A1 (∥ c)", "relative_intensity": 0, "raman_active": true, "kinetic_energy": "S 94%", "motion": "stretches Ir–S"}, {"frequency_cm-1": 305, "symmetry": "A2", "relative_intensity": null, "raman_active": true, "kinetic_energy": "S 96%", "motion": "stretches Ir–S"}, {"frequency_cm-1": 321, "symmetry": "A2", "relative_intensity": null, "raman_active": true, "kinetic_energy": "S 98%", "motion": "stretches Ir–S"}, {"frequency_cm-1": 322, "symmetry": "B1 (∥ a)", "relative_intensity": 1, "raman_active": true, "kinetic_energy": "S 98%", "motion": "stretches Ir–S"}, {"frequency_cm-1": 329, "symmetry": "B2 (∥ b)", "relative_intensity": 1, "raman_active": true, "kinetic_energy": "S 95%", "motion": "stretches Ir–S"}, {"frequency_cm-1": 349, "symmetry": "A1 (∥ c)", "relative_intensity": 0, "raman_active": true, "kinetic_energy": "S 95%", "motion": "stretches Sb–S"}, {"frequency_cm-1": 360, "symmetry": "A2", "relative_intensity": null, "raman_active": true, "kinetic_energy": "S 93%", "motion": "stretches Sb–S"}, {"frequency_cm-1": 363, "symmetry": "B1 (∥ a)", "relative_intensity": 0, "raman_active": true, "kinetic_energy": "S 94%", "motion": "stretches Sb–S"}, {"frequency_cm-1": 364, "symmetry": "B2 (∥ b)", "relative_intensity": 0, "raman_active": true, "kinetic_energy": "S 93%", "motion": "stretches Sb–S"}]}, "structure": {"cell": {"a": 6.079, "b": 6.066, "c": 6.079}, "sites": [["Ir", "4a", 0.0093, 0.2347, 0], ["Sb", "4a", 0.1194, 0.6344, 0.1166], ["S", "4a", 0.118, 0.1266, 0.3795]], "relaxed_in": "r²SCAN", "starting_structure": "a calculated one from the Materials Project"}, "ground_state": {"method": "r²SCAN", "program": "dft", "energy_above_hull_meV_per_atom": 0, "magnetic_order": "none"}, "notes_on_the_results": {"notes": ["The second strongest line, at 231 cm⁻¹, is 96% as strong as the strongest, so a small error could make them change places.", "The Born charges, as means over directions and each element's atoms, are −3.46 for Ir, 3.52 for Sb and −0.06 for S. A line's dipole needn't follow from the mean Born charges, since their principal values run from −4.48 to −2.74 for Ir and from −0.38 to 0.45 for S."]}, "run_times": {"this_property": ["r²SCAN DFPT Γ-point phonons, permittivity and Born charges with their ground state (12 atoms, 96 k-points, further k-points of its own for the field's response): 91 s on 16 vCPUs (AMD EPYC)."]}}